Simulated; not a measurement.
{"formula": "Mn3VSe4", "space_group": "P-43m", "property": "a calculation that gave no result", "of": {"calculation": "the phonons' Boltzmann equation", "settings": {"functional": "r2SCAN", "temperature": 300, "grain": 100}}, "method": {"name": "the phonons' Boltzmann equation, for the crystal as relaxed in r²SCAN+rVV10", "program": "dft"}, "notes": ["The remaining notes are on the crystal's structure and ground state.", "Without a U, r²SCAN+rVV10 can turn an insulating sulfide or selenide with moments into a metal, as r²SCAN did GaV₄S₈ in our tests, though most such metals had no gap in HSE06 either.", "r²SCAN+rVV10 can give a metal moments that are too large, or that the real one lacks, and can choose the wrong order.", "r²SCAN's large moments on Mn made several metals' volumes over 5% too large in our tests."], "caution": "Some of these results are doubtful; see the notes after them.", "structure": {"cell": {"a": 5.852}, "sites": [["Mn", "3c", 0, 0.5, 0.5], ["V", "1b", 0.5, 0.5, 0.5], ["Se", "4e", 0.2552, 0.2552, 0.2552]], "relaxed_in": "r²SCAN+rVV10", "starting_structure": "a calculated one from the Alexandria database"}, "ground_state": {"method": "r²SCAN+rVV10", "program": "dft", "energy_above_hull_meV_per_atom": 199, "magnetic_order": "ferrimagnetic"}, "notes_on_the_results": {"notes": ["The conductivity isn't settled, since the fitted force constants miss the harmonic forces by 12.6%, where the limit is 5%. That is a failure of the fit, which in a magnet or a metal can come of the electrons changing their state as the atoms move."]}, "run_times": {"this_calculation": ["Drawing of randomly displaced supercells: 1 s on 4 vCPUs (Intel Xeon).", "r²SCAN+rVV10 single point, 82 runs (spin-polarised): from 46 s (24 atoms, 3×3×3 k-mesh) to 4.8 min (40 atoms, 72 k-points) on 16 vCPUs (AMD EPYC), summing to 2.7 h.", "phono3py, harmonic phonons, after a fit of force constants to given forces (8 atoms, 1,331 q-points): 7 s on 16 vCPUs (AMD EPYC).", "Together these used 43 vCPU-hours."]}}